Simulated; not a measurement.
{"formula": "TbMoB4", "space_group": "Pbam", "property": "orbital make-up of the electronic states", "method": {"name": "r²SCAN, with Löwdin's projections of the states", "program": "our DFT code", "known_error": "In our tests on 61 crystals, our DFT code and VASP agreed within 0.05 eV on a centre and 1 point on a share nine times in ten, but another choice of orbitals often changes a share by 10 to 60% of itself, and typically moves a centre by 0.1 eV, or by 0.3 for an early metal's d and 0.7 for a metal's p."}, "notes": ["Our DFT code projects the states on free atoms' orbitals, made orthogonal by Löwdin's method, and our own script averages over energy, so counts and shares are approximate.", "A shell's centre is the mean energy of the middle 80% of its filled states, over all its element's atoms, and its marks are the means around their 10% and 90% points. Its count includes its share of the bonds, so a formally empty shell has one too.", "Energies are from the valence-band top, and states are counted down to −17 eV. A shell may have gaps between its marks, so its centre is a mean and needn't be a level. Weight in a distant band can pull a mark far out, and the centre too.", "The shares of the highest filled and the lowest empty state are means over any states that are degenerate with them. Those within 0.3 eV can differ, since a flatter band nearby can outweigh that state.", "The rest of the states lies in shells that aren't named, such as most elements' outer s, or in no orbital, as between the atoms. Most metals' empty p shells aren't projected on, so their neighbours' counts and shares take in part of that weight.", "The d shell of Tb is wide enough to take in part of the neighbours' states, so its weight in the filled states can be too high.", "The remaining notes are on the crystal's structure and ground state.", "Tb is calculated as trivalent, with its 4f electrons held in the core, so their moment and levels are left out. Its PAW file is pslibrary's, regenerated with an added f projector that was set by agreement with VASP.", "In an intermetallic compound, boride, carbide or silicide of a transition metal, the gap in r²SCAN can be too wide as well as too narrow."], "structure": {"cell": {"a": 6.028, "b": 11.65, "c": 3.631}, "sites": [["Tb", "4g", 0.1269, 0.1496, 0], ["Mo", "4g", 0.1283, 0.4171, 0], ["B", "4h", 0.0243, 0.693, 0.5], ["B", "4h", 0.1137, 0.5472, 0.5], ["B", "4h", 0.1342, 0.9681, 0.5], ["B", "4h", 0.2146, 0.8142, 0.5]], "relaxed_in": "r²SCAN", "starting_structure": "a calculated one from the Materials Project"}, "values": {"filled_shells": {"Tb 5d": {"electrons_per_atom": 2.0, "centre_eV": -3.61, "lower_mark_eV": -9.2, "upper_mark_eV": -0.9}, "Mo 4d": {"electrons_per_atom": 5.0, "centre_eV": -3.06, "lower_mark_eV": -7.6, "upper_mark_eV": -0.6}, "B 2p": {"electrons_per_atom": 2.5, "centre_eV": -4.16, "lower_mark_eV": -8.9, "upper_mark_eV": -1.5}}, "shares_within_0.3_eV_of_the_valence_band_top_percent": {"Mo 4d": 55, "B 2p": 29, "Tb 5d": 8, "the rest": 7}, "shares_within_0.3_eV_of_the_conduction_band_bottom_percent": {"Mo 4d": 44, "Tb 5d": 26, "B 2p": 25, "the rest": 5}, "shares_of_the_highest_filled_state_percent": {"Mo 4d": 56, "B 2p": 30, "Tb 5d": 3, "the rest": 11}, "shares_of_the_lowest_empty_state_percent": {"Tb 5d": 38, "Mo 4d": 36, "B 2p": 23, "the rest": 4}}, "ground_state": {"method": "r²SCAN", "program": "our DFT code", "energy_above_hull_meV_per_atom": 0, "magnetic_order_without_4f_moments": "none"}, "run_times": {"this_property": ["Our DFT code, r²SCAN single point with density of states (24 atoms, 120 k-points, 675-point k-mesh for the density of states): 52 s on 16 vCPUs (AMD EPYC)."]}}